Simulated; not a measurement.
{"formula": "Na6PdP2", "space_group": "R-3m", "property": "Bader charges", "method": {"name": "r²SCAN, with Bader's analysis of the density", "program": "our DFT code", "known_error": "In our tests on over 100 crystals, our DFT code's and VASP's mean charges of an element differed by 0.01 e in the median, and by about 0.3 e at most, in perchlorates, where our DFT code's match a calculation with all the electrons."}, "notes": ["A Bader charge is not an oxidation state: in a salt it's usually smaller, and in an alloy it also counts how the atoms share the space.", "Our own script averages the atoms' charges, and gives any maximum of the density on a bond between two like atoms of a non-metal or metalloid to those atoms."], "structure": {"cell": {"a": 4.929, "c": 27.424}, "sites": [["Na", "6c", 0, 0, 0.1914], ["Na", "6c", 0, 0, 0.2984], ["Na", "6c", 0, 0, 0.4177], ["Pd", "3a", 0, 0, 0], ["P", "6c", 0, 0, 0.0875]], "relaxed_in": "r²SCAN", "starting_structure": "a calculated one from the Open Quantum Materials Database"}, "values": {"mean_charges_e": {"Na": 0.78, "Pd": -0.92, "P": -1.87}, "mean_basin_volumes_Å3": {"Na": 10.7, "Pd": 34.9, "P": 46.5}}, "ground_state": {"method": "r²SCAN", "program": "our DFT code", "energy_above_hull_meV_per_atom": 4, "magnetic_order": "none"}, "notes_on_the_results": {"notes": ["The remaining notes are on the crystal's structure and ground state.", "At its size, the gap in r²SCAN is typically 20 to 40% too narrow, by our tests, and can be under half the real one."]}, "run_times": {"this_property": ["Our DFT code, r²SCAN single point with Bader charges (9 atoms, 242 k-points): 16 s on 4 vCPUs (Intel Xeon)."]}}